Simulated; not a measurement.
{"title": "GaCl₃(g) → GaCl₂* + Cl*, at the two atoms of the upper terrace's last dimer (bare Si and bare Si) on otherwise H-covered Si(001)-2×1 with rebonded SB steps", "sort": "dissociative adsorption", "process": "epitaxy on Si from the vapour, or its doping, pretreatment or contamination", "equation": "GaCl₃(g) → GaCl₂* + Cl*", "surface": "H-covered Si(001)-2×1 with rebonded SB steps: a strip of the top layer, three dimers long, that repeats every eight surface spacings. The steps cross its dimer rows, and the lower terrace's first atoms are bonded to their edges. Each dangling bond bears H, except at the reacting site. The site is the two atoms of the upper terrace's last dimer (Si and Si), which are bare. What it costs to uncover a site isn't counted. In the equation, * marks a group on the surface.", "molecules": ["gallium trichloride"], "series": [{"series": "dissociative adsorption, as the reaction changes (crystal: Si; face: (001)-2×1 with rebonded SB steps; cover of the other sites: H; at the two atoms of the upper terrace's last dimer (bare Si and bare Si))", "what_changes": "the reaction", "here": "GaCl₃(g) → GaCl₂* + Cl*"}, {"series": "dissociative adsorption, as the site changes (reaction: GaCl₃(g) → GaCl₂* + Cl*; crystal: Si; face: (001)-2×1 with rebonded SB steps; cover of the other sites: H)", "what_changes": "the site", "here": "at the two atoms of the upper terrace's last dimer (bare Si and bare Si)"}], "method": {"slab": "The slab has 7 atomic layers, and was built at the bulk's r²SCAN+rVV10 lattice constants. Its lowest two layers are held, as is the underside's ending of H. The top's reconstruction and cover were chosen, and weren't tested against others. For this record DFT relaxed all but the 128 held atoms of the slab's 294 (Si₂₀₄H₉₀), in a periodic cell of 15.37 by 30.75 Å at 90° (4.73 nm²) that is 27.5 Å high.", "dft": "Plane-wave PAW DFT in our DFT code, with a cutoff of 510 eV (around which the plane waves fade out), the single k-point (0.25, 0.25), Gaussian smearing of 0.02 eV and a dipole correction. Each gas is one molecule in a box, at the same cutoff. Structures were converged on r²SCAN+rVV10's own forces, to 0.03 eV/Å unless a doubt says otherwise, by our optimiser, in which a learned potential only chooses the next point. Each energy is then a single point with a search for lower electronic states, magnetic ones included. The values in HSE06-D3(BJ), rev-vdW-DF2 and RPBE are such single points on r²SCAN+rVV10's structures, and not those methods' own minima or saddles. RPBE has no dispersion term, so can put a state that dispersion binds, as it does a large adsorbed molecule, far too high.", "search": "Paths were searched with the potential PET-MAD (PET-MAD-S 1.6, learned from r²SCAN without spin), with D3(BJ) added. From 2 choices of reacting atoms it relaxed 112 poses with the bonds half made, tried to climb from 20 of them to saddles, and drove the bonds from 26 other starts, and found 6 paths, repeats included. One of the lowest paths was then tried in DFT. A lower path, or another reaction altogether, may exist. Any barrier between the gas and the path's start wasn't searched for in DFT.", "clusters": "A value “on a cluster” is the slab's in HSE06-D3(BJ), plus the named method's less HSE06-D3(BJ)'s on H12Cl3GaSi9, which is cut from each structure around the reacting atoms, with H on its 12 cut bonds. A gas is its own cluster. Those runs are our DFT code's, all-electron and scalar-relativistic, with the functionals in x2c-TZVPPall with added diffuse functions, and with no counterpoise correction. Whatever the cluster leaves out, such as most of a molecule's binding by dispersion, stays the hybrid's. As a test of the cut, the change from r²SCAN+rVV10 to HSE06-D3(BJ) in the reaction energy differs by 0.03 eV between cluster and slab, or 1% of that value.", "zero_point_terms": "They are harmonic, from the vibrations of 10 atoms at and around the reacting bonds, with all the others held. Each is for r²SCAN+rVV10's own states, and needn't suit a method whose value is between others."}, "known_errors": ["This sort of step missed our check against measurements. Against 3 measured activation energies of hydrides' and HCl's sticking on Si(001) and Ge(001), with zero-point terms added and the lowest of our mechanisms for each, r²SCAN+rVV10 was off by 0.33 eV on average (98% of their mean size), and too low in each. On the same structures the error was 0.26 eV (77%) in HSE06-D3(BJ), 0.21 eV (62%) in rev-vdW-DF2, 0.19 eV (57%) in RPBE. An apparent activation energy of sticking is only a rough measure of the saddle's energy from the gas.", "In 94 random steps of this kind, a second search with two to four times the tries found a path more than 0.1 eV lower, or one with no barrier, in 6, where barriers averaged 1.0 eV. Six slower ones hadn't ended, and neither search can find a mechanism that wasn't among its routes.", "On our structures, mostly of non-metals, VASP's single points repeated 133 of r²SCAN+rVV10's barriers to 0.008 eV on average (1% of their mean size), and 159 reaction energies to 0.012 eV (1%). A finer k-mesh moved such values by under 0.01 eV on average (under 1%), and by 0.17 eV at most.", "Energies are electronic ones, extrapolated to no smearing, with no zero-point, thermal or entropy terms and no spin–orbit coupling. They hold for this slab and coverage, and the slab's size wasn't varied for this case."], "reacting_bonds": {"site_and_mechanism": "GaCl₂ goes to a surface Si atom and Cl to the other", "bonds_to_form": ["Ga295–Si3", "Cl296–Si4"], "bonds_to_break": ["Ga295–Cl296"]}, "outcome": "No barrier was found along this path. DFT followed it downhill to the reacted state. It starts 0.18 eV below the reactants apart, with the gas's nearest atom 3.2 Å from one of the surface's. The gas can also stay whole, as the adsorbed complex, and the barrier from that is unknown.", "values": [{"quantity": "barrier from the path's start to its end", "definition": "No saddle was found, in r²SCAN+rVV10. The other methods didn't test that.", "eV": {"r²SCAN+rVV10": 0.0}}, {"quantity": "adsorption energy", "definition": "The energy of the adsorbed complex less that of the reactants apart. It's negative where the gas binds, before it reacts. Only places near the reacting sites were searched.", "eV": {"r²SCAN+rVV10": -1.67, "HSE06-D3(BJ)": -1.78, "rev-vdW-DF2": -1.58, "RPBE": -0.81, "ωB97M-V on a cluster": -1.76}, "agreement": "The slab's 3 methods with dispersion agree on the sign, and span 0.20 eV, or 12% of r²SCAN+rVV10's value. RPBE, without dispersion, has the same sign as r²SCAN+rVV10.", "zero_point_term_to_add_eV": {"r²SCAN+rVV10": 0.02}}, {"quantity": "reaction energy", "definition": "The energy of the path's end less that of the reactants apart. It's negative where the step releases energy. The product is the minimum in which this path ends, and may not be the lowest.", "eV": {"r²SCAN+rVV10": -2.75, "HSE06-D3(BJ)": -2.87, "rev-vdW-DF2": -2.6, "RPBE": -2.08, "ωB97M-V on a cluster": -2.91}, "agreement": "The slab's 3 methods with dispersion agree on the sign, and span 0.27 eV, or 10% of r²SCAN+rVV10's value. RPBE, without dispersion, has the same sign as r²SCAN+rVV10.", "zero_point_term_to_add_eV": {"r²SCAN+rVV10": 0.03}}], "notes": ["HSE06-D3(BJ)'s values, and those on a cluster that build on them, are less sure, since the program warned of the adsorbed complex (dispersion reference change)."], "states": {"about": "All of these are r²SCAN+rVV10's, unless a key names another method. An atom's number is its place in the cell, and a bonded neighbour is any atom within about 1.3 times the sum of the covalent radii, which at a saddle can be a mere contact. Energies count from the surface before the step, with any arriving gas far away. Bader's charges are left out where their basins were doubtful, and on a slab with covalent bonds between like atoms, where their signs can mislead. Löwdin's are on another scale, and are too positive by the electrons that their orbitals miss, as their mean shows. Atoms' moments are Hirshfeld's. A slab's gap and edges are those of the whole thin slab at its k-points, surface states and underside included, so they aren't the material's own. Those points omit Γ, so they can overstate even the slab's gap, and serve only to compare states. Where a molecule has no bound empty level, its LUMO is a state of its box. The dipole is the whole cell's, and is positive where its positive end is on top.", "in_order": [{"state": "the surface before the step", "is": "a minimum", "bonded_neighbours_Å": {"Si3": "Si4 2.25, Si27 2.40, Si31 2.41", "Si4": "Si3 2.25, Si32 2.42, Si28 2.43"}, "loewdin_charges_e": {"Si3": 0.1, "Si4": -0.06, "mean of all atoms": 0.04}, "moments_muB": {"cell": 0.0, "Si4": -0.17, "Si3": 0.15}, "gap_eV": {"r²SCAN+rVV10": 0.88, "HSE06-D3(BJ)": 1.2}, "band_edges_from_the_vacuum_eV": {"r²SCAN+rVV10": {"highest_filled": -4.82, "lowest_empty": -3.94}, "HSE06-D3(BJ)": {"highest_filled": -4.94, "lowest_empty": -3.75}}, "dipole_e_Å": 0.43}, {"state": "the arriving gas", "is": "a molecule of GaCl₃", "lengths_Å": {"Ga295–Cl296": 2.1}, "bonded_neighbours_Å": {"Ga295": "Cl296 2.10, Cl297 2.10, Cl298 2.10", "Cl296": "Ga295 2.10"}, "loewdin_charges_e": {"Ga295": 0.85, "Cl296": -0.21, "mean of all atoms": 0.05}, "homo_lumo_gap_eV": {"r²SCAN+rVV10": 5.66, "HSE06-D3(BJ)": 6.6}}, {"state": "the adsorbed complex", "is": "a minimum off the path, the lowest that was found with the gas whole, which may lie at another site", "energy_eV": -1.67, "lengths_Å": {"Ga295–Cl296": 2.16, "Ga295–Si4": 2.41, "Cl298–Si4": 3.57}, "bonded_neighbours_Å": {"Si4": "Si3 2.37, Si28 2.42, Si32 2.45, Ga295 2.41", "Ga295": "Cl296 2.16, Cl298 2.22, Cl297 2.22, Si4 2.41", "Cl296": "Ga295 2.16", "Cl298": "Ga295 2.22"}, "loewdin_charges_e": {"Si4": -0.02, "Ga295": 0.55, "Cl296": -0.3, "Cl298": -0.34, "mean of all atoms": 0.04}, "gap_eV": {"r²SCAN+rVV10": 0.89, "HSE06-D3(BJ)": 1.31}, "dipole_e_Å": -0.77, "other_bonds_since_the_reactants": "Si4–Ga295 formed"}, {"state": "the path's start", "is": "no minimum, but the point from which DFT's free relaxation began, as the potential's search placed it", "energy_eV": -0.18, "lengths_Å": {"Ga295–Si3": 4.62, "Cl296–Si4": 5.72, "Ga295–Cl296": 2.1}}, {"state": "the path's end", "is": "a minimum", "energy_eV": -2.75, "lengths_Å": {"Ga295–Si3": 2.37, "Cl296–Si4": 2.12, "Ga295–Cl296": 3.02}, "bonded_neighbours_Å": {"Si3": "Ga295 2.37, Si4 2.42, Si27 2.43, Si31 2.45", "Si4": "Cl296 2.12, Si3 2.42, Si28 2.43, Si32 2.45", "Ga295": "Cl297 2.14, Cl298 2.14, Si3 2.37", "Cl296": "Si4 2.12"}, "loewdin_charges_e": {"Si3": -0.04, "Si4": 0.37, "Ga295": 0.56, "Cl296": -0.2, "mean of all atoms": 0.04}, "gap_eV": {"r²SCAN+rVV10": 1.41, "HSE06-D3(BJ)": 1.85}, "dipole_e_Å": -0.28}]}, "structures": {"about": "Positions in Å of the reacting groups and the atoms that hold them, with the vacuum along +z. The slab is periodic in its plane, so two bonded atoms may be printed a cell apart. The minima and saddles are r²SCAN+rVV10's.", "the path's start": "Si3 8.36 15.08 14.94; Si4 10.59 15.08 14.50; Si27 7.74 13.13 13.60; Si28 11.49 13.06 13.58; Si31 7.80 17.19 13.84; Si32 11.42 17.25 13.81; Ga295 7.36 15.17 19.46; Cl296 8.91 13.81 19.82; Cl297 5.45 14.48 18.90; Cl298 7.65 17.22 19.84", "the path's end": "Si3 8.38 15.07 14.83; Si4 10.80 15.07 14.82; Si27 7.74 13.11 13.55; Si28 11.48 13.11 13.56; Si31 7.79 17.21 13.80; Si32 11.42 17.21 13.79; Ga295 8.30 15.01 17.20; Cl296 11.30 15.08 16.88; Cl297 8.18 13.15 18.27; Cl298 8.17 16.75 18.44"}, "run_times": ["relaxations with the learned potential PET-MAD and D3(BJ) (294 atoms): 118 s on 8 vCPUs (AMD EPYC).", "search for the step's paths with the learned potential PET-MAD and D3(BJ) (298 atoms): 9,770 s on 16 vCPUs (AMD EPYC).", "r²SCAN+rVV10 relaxation in our DFT code, with the learned potential PET-MAD choosing the steps, 2 runs (294 atoms): 237 to 289 s each on 16 vCPUs (AMD EPYC).", "a run of our DFT code that needed more memory, 3 runs (294 to 298 atoms): 189 to 523 s each on 16 vCPUs (AMD EPYC, Intel Xeon).", "r²SCAN+rVV10 single point in our DFT code, with a search for lower electronic states, 6 runs (294 to 298 atoms): 413 to 1,267 s each on 32 vCPUs (AMD EPYC, Intel Xeon).", "r²SCAN+rVV10 relaxation of a molecule in our DFT code, with the learned potential PET-MAD choosing the steps (4 atoms): 15 s on 8 vCPUs (AMD EPYC).", "r²SCAN+rVV10 single point of a molecule in our DFT code, with a search for lower electronic states (4 atoms): 17 s on 8 vCPUs (AMD EPYC).", "r²SCAN+rVV10 search for saddles and their ends in our DFT code, with the learned potential PET-MAD choosing the steps (298 atoms): 4,797 s on 32 vCPUs (Intel Xeon).", "r²SCAN+rVV10 relaxation in our DFT code, with the learned potential PET-MAD choosing the steps, 2 runs (298 atoms): 1,042 to 1,242 s each on 32 vCPUs (Intel Xeon).", "rev-vdW-DF2 single point of a molecule in our DFT code, with a search for lower electronic states (4 atoms): 13 s on 8 vCPUs (AMD EPYC).", "RPBE single point of a molecule in our DFT code, with a search for lower electronic states (4 atoms): 8 s on 8 vCPUs (AMD EPYC).", "HSE06-D3(BJ) single point of a molecule in our DFT code, with a search for lower electronic states (4 atoms): 15 s on 8 vCPUs (AMD EPYC).", "rev-vdW-DF2 single point in our DFT code, with a search for lower electronic states (294 atoms): 300 s on 32 vCPUs (AMD EPYC).", "RPBE single point in our DFT code, with a search for lower electronic states (294 atoms): 329 s on 32 vCPUs (AMD EPYC).", "HSE06-D3(BJ) single point in our DFT code, with a search for lower electronic states (294 atoms): 73 s on one H200.", "rev-vdW-DF2 single points on 2 structures in our DFT code, with a search for lower electronic states (298 atoms): 489 s on 32 vCPUs (Intel Xeon).", "RPBE single points on 2 structures in our DFT code, with a search for lower electronic states (298 atoms): 1,468 s on 16 vCPUs (AMD EPYC 9755).", "HSE06-D3(BJ) single points on 2 structures in our DFT code, with a search for lower electronic states (298 atoms): 2,204 s on 32 vCPUs (AMD EPYC).", "r²SCAN+rVV10 force constants by finite differences in our DFT code, 3 runs (294 to 298 atoms): 1,697 to 5,632 s each on 16 vCPUs (AMD EPYC, AMD EPYC 9755).", "r²SCAN+rVV10 force constants by finite differences in our DFT code (4 atoms): 50 s on 8 vCPUs (AMD EPYC).", "single points of a molecule or a capped cluster in HSE06-D3(BJ), ωB97M-V, r²SCAN+rVV10, in a triple-zeta basis, in our DFT code, 4 runs (4 to 25 atoms): 9 to 84 s each on 8 vCPUs (AMD EPYC, Intel Xeon)."]}